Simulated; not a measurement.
{"formula": "Th(HSO4)2(SO4)", "space_group": "P-1", "property": "lattice thermal conductivity", "of": {"temperature_K": 300}, "method": {"name": "the phonons' Boltzmann equation with three-phonon, four-phonon and isotope scattering, and wave-like tunnelling between branches, on forces from r²SCAN", "program": "The DFT code, phono3py 4.13 and FourPhonon 1.3, with our own scripts for the force constants", "known_error": "In our tests near 300 K, some in PBEsol, crystals that were too anharmonic for this method or had imaginary modes came out at 0.3 to 4 times the measured value."}, "notes": ["The crystal is taken as perfectly ordered, and any mixing of its elements on one kind of site, as in a solid solution, would usually lower the conductivity, and greatly if their masses differ widely.", "An element's sites are numbered in the order in which the structure lists them.", "Wavevectors q are in the reciprocal axes of the conventional cell.", "The vibrations are calculated without spin–orbit coupling, which can shift them with such heavy atoms.", "The remaining notes are on the crystal's structure and ground state.", "The gap in r²SCAN is typically 20 to 30% too narrow, by our tests.", "With spin–orbit coupling a gap in r²SCAN is usually too narrow, so it needn't be nearer the real one than the gap without."], "caution": "Some of these results are doubtful; see the notes after them.", "values": {"conductivity_W_per_m_K": null}, "structure": {"cell": {"a": 5.785, "b": 9.04, "c": 9.58, "alpha": 65.08, "beta": 87.75, "gamma": 88.82}, "sites": [["Th", "2i", 0.2461, 0.3244, 0.3239], ["H", "2i", 0.1313, 0.7747, 0.0935], ["H", "2i", 0.4503, 0.1785, 0.7717], ["S", "2i", 0.2501, 0.398, 0.6881], ["S", "2i", 0.2546, 0.6951, 0.925], ["S", "2i", 0.2632, 0.8765, 0.4084], ["O", "2i", 0.0168, 0.4292, 0.7357], ["O", "2i", 0.0593, 0.7109, 0.8282], ["O", "2i", 0.0722, 0.7675, 0.4995], ["O", "2i", 0.1974, 0.0448, 0.379], ["O", "2i", 0.2205, 0.8207, 0.9958], ["O", "2i", 0.286, 0.2155, 0.7887], ["O", "2i", 0.2698, 0.5329, 0.049], ["O", "2i", 0.2691, 0.4294, 0.5261], ["O", "2i", 0.3054, 0.8594, 0.2646], ["O", "2i", 0.4242, 0.4888, 0.7267], ["O", "2i", 0.4682, 0.7499, 0.8328], ["O", "2i", 0.4748, 0.8301, 0.5003]], "relaxed_in": "r²SCAN", "starting_structure": "a calculated one from the Materials Project"}, "ground_state": {"method": "r²SCAN", "program": "dft", "energy_above_hull_meV_per_atom": 0, "magnetic_order": "none"}, "notes_on_the_results": {"notes": ["The conductivity isn't settled, since the calculation gives its phonons a mean width of 20.9% of their frequencies, counting none as over 100%, which is too wide for the method, whose limit is 8%. That width may be the method's error, since the crystal has stiff bonds, with phonons up to 3563 cm⁻¹, and where such bonds swing, as in a molecular ion, this method can overstate four-phonon scattering. Without four-phonon scattering, whose calculated rates are unsure once they are so high, the mean width would be 4.1%. The fitted force constants give no imaginary phonon.", "The solution itself came to 0.96 W/(m K), as a mean over directions. That and the figures below may be far off, and count as no values. In our tests, crystals that were too anharmonic mostly came out at 0.4 to 0.9 times their measured conductivities, but CuI at 4 times. The force constants were fitted to the forces in 142 randomly displaced supercells, with Born charges found by perturbation theory with r²SCAN.", "By direction, the solution came to 1.06 W/(m K) along a, 0.85 along b and 0.95 along c, and its principal values are 0.84, 0.89 and 1.14. The lowest lies 10° from b.", "The heat capacity is 1.95 MJ/(m³ K). In displacements as large as classical thermal motion's, the cubic forces are 13% of the harmonic ones. The strongest bonds set that figure, which says little of a loosely held atom. Over all the modes, most of which carry little heat, the phonons' widths are on average 20.9% of their frequencies, and would be 4.1% without four-phonon scattering. Four-phonon collisions make 47% of the scattering of those that carry the heat.", "Half of the heat is carried by phonons below 30 cm⁻¹, and nine tenths below 181, in a spectrum that reaches 3563 and whose widest gap runs from 1347 to 2570. Half is carried by free paths of over 8.9 nm, in modes that hold 0.27% of the heat capacity. Half is carried by phonons that are faster than 2.5 km/s, and half by those that live longer than 3.5 ps. These medians follow whichever modes still carry the heat, so more scattering can raise them.", "By frequency, in steps of 25 cm⁻¹ from zero, the shares of the heat are 29, 44, 5, 3, 2, 3, 4, 3, 3 and 1%, with 4% above 250. By branch, counted from the lowest at each wavevector, the first 6 carry 21, 37, 18, 1, 1 and 1%, and the other 102 together 22%.", "These are the 8 modes with the largest shares of the heat on this mesh of 175 wavevectors, each with its number of equivalent wavevectors, its frequency, speed and lifetime, and their joint share: branch 3 at q = (0, 1/5, 0), ×2, 30 cm⁻¹, 3.9 km/s, 8.2 ps, 7.9%; branch 2 at q = (0, 1/5, 0), ×2, 22 cm⁻¹, 3.0 km/s, 12 ps, 7.0%; branch 2 at q = (0, 0, 1/5), ×2, 24 cm⁻¹, 3.0 km/s, 11 ps, 5.6%; branch 2 at q = (1/7, 0, 0), ×2, 26 cm⁻¹, 3.1 km/s, 6.6 ps, 4.5%; branch 1 at q = (0, 1/5, 1/5), ×2, 17 cm⁻¹, 2.0 km/s, 17 ps, 4.5%; branch 2 at q = (0, 1/5, 1/5), ×2, 24 cm⁻¹, 3.0 km/s, 5.5 ps, 3.1%; branch 3 at q = (0, 0, 1/5), ×2, 31 cm⁻¹, 3.9 km/s, 3.4 ps, 3.0%; branch 1 at q = (1/7, 0, 0), ×2, 24 cm⁻¹, 2.8 km/s, 5.2 ps, 2.9%. The modes nearest Γ also stand for the longer waves that the mesh misses, so their shares, and those of the lowest frequencies, depend on the mesh. The four-phonon rates are sampled at random, so the lifetime and share of a mode that is scattered mostly that way can be far off.", "It would be 48% higher without four-phonon scattering, the same with one isotope of each element, and the same by relaxation times, which treat every collision as resisting the flow. Tunnelling between modes gives 69% of it, or 0.66 W/(m K), which is left out of the shares of the heat above. Our own correction for the longest sound waves, which phono3py's mesh samples poorly, gives 7% of the conductivity. In grains of 100 nm, whose walls scatter every phonon, it is 0.92 W/(m K), or 96% as much. That includes 0.66 W/(m K) of tunnelling, which was calculated again with the walls' scattering added to the modes' widths. Of the heat in those grains, tunnelling aside, half is carried below 31 cm⁻¹ and nine tenths below 191, and the lowest three branches carry 71%. With tunnelling, the conductivity within such a grain is 1.02 W/(m K) along a, 0.80 along b and 0.92 along c. Tunnelling isn't calculated again for the mean values without four-phonon scattering and with one isotope of each element, but is held at 0.66 W/(m K).", "By the fitted force constants, the lowest optical mode at Γ is 51 cm⁻¹, with 84% of its kinetic energy on O (19% on O2 and 13% on O3); and the lowest mode of the waves that double the cell, at q = (0, 1/2, 0), is 22 cm⁻¹, moving the atoms mostly along c, with 42% of its kinetic energy on Th, 39% on O and 18% on S. Under 40 cm⁻¹ the fit can be off by tens of cm⁻¹, and can hide a weak instability. A mode can be low because its atoms are heavy, so these shares needn't show which atom is held most loosely.", "At 300 K its phonons are strongly damped. Heat then also shifts their frequencies, which is left out, and can change the value by a third or more. The widths and the four-phonon share may be too high, and the conductivity too low, since the crystal has stiff bonds, with phonons up to 3563 cm⁻¹, and where such bonds swing, as in a molecular ion, this method can overstate four-phonon scattering. Hydrogen's zero-point motion is large, and its effect on the force constants is left out. In our test, r²SCAN gave LiH 1.5 times its measured conductivity, and NaH 3 times a pressed pellet's.", "A separate calculation of its harmonic spectrum, by frozen waves, found no imaginary mode at its own wavevectors."]}, "run_times": {"this_property": ["Drawing of randomly displaced supercells: 10 s on 4 vCPUs (AMD EPYC).", "r²SCAN single point, 146 runs: from 8 s (108 atoms, 4 k-points) to 88 s (180 atoms, 6 k-points) on 16 vCPUs, summing to 83 min.", "r²SCAN DFPT permittivity and Born charges with their ground state (36 atoms, 24 k-points, further k-points of its own for the field's response): 32 s on 16 vCPUs (Intel Xeon).", "phono3py and FourPhonon, phonon Boltzmann transport with three-phonon scattering and randomly sampled four-phonon processes, after a fit of force constants to given forces (36 atoms, 175 three-phonon q-points): 45 min on 32 vCPUs (Intel Xeon).", "Together these used 46 vCPU-hours."]}}